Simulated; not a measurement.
{"material": "Two layers of SnSe₂, antiparallel, under a vertical pressure of 8 GPa", "series": ["Two layers of SnSe₂, antiparallel: the vertical pressure changes"], "method": "Plane-wave PAW DFT in VASP, with static nuclei and a dipole correction, for a free-standing stack. It's relaxed in r²SCAN+rVV10 at 380 eV and 12×12 k-points, and again in each of rev-vdW-DF2, optB86b-vdW and LDA, on that method's own lattice. The lattice is the lone layer's. HSE06-D3(BJ) gives single points on the r²SCAN+rVV10 structures, at 350 eV and 9×9 k-points. Levels are generalised Kohn–Sham ones, on the mesh and the lines of symmetry, or for HSE06 on its mesh and at the main method's edges and valleys. Spin–orbit coupling is left out unless it's named, and starts with spin were tried in r²SCAN+rVV10. Each layer's type of structure is assumed, and it may never have been made in that form. The whole upper layer is shifted along the cell's long diagonal, and at each shift only its mean place in the plane is held. Each stacking keeps its symmetry, which in the hollows is threefold. Barriers and stresses are read from a Fourier series through those energies and slopes. The pressure is a constant force on the outermost atoms, whose work the energies include. Real bilayers switch by moving their walls, so the barrier gives no coercive field. The FFT grids are set by hand, so that compared runs share them, and VASP warns wherever one is under its accurate size.", "definitions": "In the eclipsed stacking the facing anions lie over each other, and the hollow ones are a third and two thirds of the cell's long diagonal from it. A stacking's letters are its planes' sites from the bottom, with capitals for the anions and a space between layers. Two layers are parallel if the sites run the same way from the first plane of each to its second. The binding energy is against the layers alone on the same lattice, per area of one interface, and a spacing is between the facing planes of atoms. The potential's step is the electrostatic potential in the vacuum above less that below, and so is positive where the dipole points up. An electron's vacuum level is that much higher below than above. The polarisation is the dipole per area, which is ε₀ times the step. The moved electrons are those that cross the middle of a gap as the layers are put together.", "known_errors": ["Against measurements, r²SCAN+rVV10's mean absolute error, as a share of their mean, is 16% for the steps of BN's and four dichalcogenides' parallel stacks of 2 to 6 layers (chiefly Wang et al., arXiv:2108.07659, and Cao et al., arXiv:2407.20303; 14 values, mostly too low; 18% in changes between like cases, with 13 of 16 the right way; mark met); 2.8% for a BN bilayer's steps up to 1.7 GPa (arXiv:2609.30491; 5 values, mostly too high; 13% in changes between like cases, with 10 of 10 the right way; mark met); 6% for the splittings at K between the layers of WSe₂ (2 values; 36% in changes between like cases, with 1 of 1 the right way; mark met); 7% for bilayers' shear modes (10 values, mostly too low; 29% in changes between like cases, with 4 of 4 the right way; mark met); 6% for their breathing modes (7 values, mostly too low; 48% in changes between like cases, with 5 of 5 the right way; mark met); 51% for a shear wall's width in WS₂ (Weston et al., arXiv:1911.12664, who don't define it; 1 value, too high; mark missed); 0.3% for hexagonal layers' lattice constants, against their bulk crystals' (11 values, mostly too high; 2.2% in changes between like cases, with 53 of 53 the right way; mark met); 1.6% for the distances between layers' middles, against their bulk crystals' (13 values, mostly too high; 3.4% in changes between like cases, with 67 of 67 the right way; mark met). The marks are our own, and were set beforehand.", "Barriers and binding energies weren't checked against measurements. In an early sample of these bilayers, the bridge's energy differs from the RPA's by 6% (40 cases, and 30% at worst) in r²SCAN+rVV10, and by 77% (40 cases, mostly above, and 124% at worst) in HSE06-D3(BJ). Neither the RPA nor HSE06-D3(BJ) has its own spacings, on which that energy depends steeply.", "The LDA has no long-range dispersion. Its binding energies in an early sample of bilayers differ from r²SCAN+rVV10's by 34% (144 cases, mostly below, and 50% at worst).", "In an early sample, Quantum ESPRESSO differs from VASP by 7% (47 cases, mostly below, and at worst −9.9 against +1.9 mV) in the step, and 11% (56 cases, mostly below, and 18% at worst) in the bridge's energy. Each such percentage is the sum of the differences' sizes over the sum of the values'. A later case can differ by more than the sample's worst.", "A Janus layer's own step differs between the codes through Quantum ESPRESSO's potentials, which were made for PBE. In one MoSSe layer its step is 11% under VASP's with PseudoDojo's and 5% over with SG15's, while harder potentials move VASP's by under 2%.", "Band edges and gaps weren't checked against measurements. These methods' gaps, HSE06's included, are usually under a free layer's quasiparticle gap."], "doubts": ["Some of these results are doubtful; see the notes after them."], "layers_from_the_bottom": [{"layer": "SnSe₂", "structure": "octahedral (T)", "r²SCAN+rVV10": {"own_lattice_constant_A": 3.816, "strain_percent": 0.0, "size_of_its_own_step_V": 0.0}}], "symmetry": "The two hollow stackings are each other's mirror images, with the same energy and opposite dipoles. So only the first is listed, and the bridge and the eclipsed stacking have no vertical dipole.", "lattice_constant_A": {"r²SCAN+rVV10": 3.816, "rev-vdW-DF2": 3.838, "optB86b-vdW": 3.831, "LDA": 3.771}, "stackings": {"first hollow": {"sites": "AbC AcB", "spacing_A": {"r²SCAN+rVV10": 2.41, "rev-vdW-DF2": 2.257, "optB86b-vdW": 2.266, "LDA": 2.204}, "potential's_step_mV": {"r²SCAN+rVV10": 80.2, "rev-vdW-DF2": 72.6, "optB86b-vdW": 72.5, "LDA": 81.3, "HSE06-D3(BJ)": 85.3}, "upward_force_left_on_the_upper_layer_eV_per_A_per_cell": {"HSE06-D3(BJ)": -0.237}, "electrons_moved_up_1e12_per_cm2": {"r²SCAN+rVV10": [-3.25]}, "rise_of_the_mean_potential_at_the_atoms_between_the_layers_mV": {"r²SCAN+rVV10": 82.4, "rev-vdW-DF2": 79.8, "rev-vdW-DF2 with spin–orbit coupling": 80.9, "optB86b-vdW": 79.6, "LDA": 89.9, "HSE06": 81.7}, "shear_mode_of_rigid_layers_per_cm": {"r²SCAN+rVV10": 35.1, "rev-vdW-DF2": 36.1, "optB86b-vdW": 36.2, "LDA": 37.5}, "breathing_mode_of_rigid_layers_per_cm": {"r²SCAN+rVV10": 57.9, "rev-vdW-DF2": 61.6, "optB86b-vdW": 61.3, "LDA": 64.8}, "gap_eV": {"r²SCAN+rVV10": 0.746, "LDA": 0.278, "HSE06": 1.105}, "valence_and_conduction_edges_against_the_vacuum_above_eV": {"r²SCAN+rVV10": [-5.989, -5.243], "LDA": [-5.678, -5.4], "HSE06": [-6.19, -5.085]}, "their_places": {"r²SCAN+rVV10": ["0.39 of the way from Γ to K, with 51% and 49% on the layers from the bottom", "M, with 28% and 72% on the layers from the bottom"], "rev-vdW-DF2 with spin–orbit coupling": ["0.39 of the way from Γ to K, with 51% and 49% on the layers from the bottom", "M, with 32% and 68% on the layers from the bottom"], "HSE06": ["0.39 of the way from Γ to K, with 51% and 49% on the layers from the bottom", "M, with 28% and 72% on the layers from the bottom"]}}, "bridge": {"sites": "midway between the hollows", "energy_over_the_first_hollow_meV_per_cell": {"r²SCAN+rVV10": 97.56, "LDA": 97.96, "HSE06-D3(BJ)": 115.52}, "spacing_A": {"r²SCAN+rVV10": 2.513, "LDA": 2.24}, "upward_force_left_on_the_upper_layer_eV_per_A_per_cell": {"HSE06-D3(BJ)": -0.213}}, "eclipsed": {"sites": "AbC CbA", "energy_over_the_first_hollow_meV_per_cell": {"r²SCAN+rVV10": 578.09, "rev-vdW-DF2": 666.9, "optB86b-vdW": 657.98, "LDA": 673.44, "HSE06-D3(BJ)": 672.87}, "spacing_A": {"r²SCAN+rVV10": 3.221, "rev-vdW-DF2": 3.161, "optB86b-vdW": 3.162, "LDA": 3.118}, "upward_force_left_on_the_upper_layer_eV_per_A_per_cell": {"HSE06-D3(BJ)": -0.162}}}, "sliding_between_the_hollows": {"change_in_the_step_from_the_first_to_the_second_mV": {"r²SCAN+rVV10": -160.4, "rev-vdW-DF2": -145.2, "optB86b-vdW": -144.9, "LDA": -162.6, "HSE06-D3(BJ)": -170.6}, "half_the_change_in_polarisation_pC_per_m": {"r²SCAN+rVV10": 0.71, "rev-vdW-DF2": 0.643, "optB86b-vdW": 0.642, "LDA": 0.72, "HSE06-D3(BJ)": 0.755}, "methods_agree_on_that_change's_sign": "yes", "barrier_from_the_lower_hollow_meV_per_cell": {"r²SCAN+rVV10": 97.56, "LDA": 97.98}, "barrier_from_the_lower_hollow_meV_per_A2": {"r²SCAN+rVV10": 7.737, "LDA": 7.955}, "largest_shear_stress_out_of_the_lower_hollow_MPa": {"r²SCAN+rVV10": 1744.0, "rev-vdW-DF2": 1751.0, "optB86b-vdW": 1775.0, "LDA": 1842.0}}, "lone_wall_between_opposite_domains": {"model": "These are worked out from each method's sliding curve and the layer's stiffness, by the continuum Frenkel–Kontorova model of two flat sheets that share the strain, and not from a cell with a wall in it. A shear wall runs along the slip, and a tensile one across it. The width is the slip over its steepest gradient.", "layer's_C11_and_C12_N_per_m": {"r²SCAN+rVV10": [70.6, 17.3], "rev-vdW-DF2": [62.0, 14.7], "optB86b-vdW": [62.9, 15.0], "LDA": [67.7, 17.0]}, "shear_wall's_energy_eV_per_nm": {"r²SCAN+rVV10": 1.609, "rev-vdW-DF2": 1.517, "optB86b-vdW": 1.534, "LDA": 1.588}, "shear_wall's_width_nm": {"r²SCAN+rVV10": 1.62, "rev-vdW-DF2": 1.53, "optB86b-vdW": 1.52, "LDA": 1.53}, "tensile_wall's_energy_eV_per_nm": {"r²SCAN+rVV10": 2.619, "rev-vdW-DF2": 2.457, "optB86b-vdW": 2.486, "LDA": 2.596}, "tensile_wall's_width_nm": {"r²SCAN+rVV10": 2.63, "rev-vdW-DF2": 2.48, "optB86b-vdW": 2.47, "LDA": 2.51}}, "r²SCAN+rVV10_along_the_long_diagonal": {"shift_from_the_eclipsed_stacking_A": [0.0, 1.101, 2.203, 2.754, 3.304], "energy_meV_per_cell": [578.09, 309.77, 0.0, 50.04, 97.56], "spacing_A": [3.221, 2.74, 2.41, 2.456, 2.513], "potential's_step_mV": [0.0, 67.1, 80.2, 67.9, 0.0]}, "r²SCAN+rVV10_structure_in_the_first_hollow": {"cell_A": [[3.3045, -1.9078, 0.0], [3.3045, 1.9078, 0.0], [0.0, 0.0, 24.0]], "fractional_positions": {"Se": "0.0000 0.0000 0.3221; 0.6667 0.6667 0.4496; 0.0000 0.0000 0.5500; 0.3333 0.3333 0.6779", "Sn": "0.3333 0.3333 0.3856; 0.6667 0.6667 0.6147"}}, "notes_on_the_results": {"doubts": ["In rev-vdW-DF2, optB86b-vdW and LDA at least one stacking is a semimetal, so the barriers, and any energies from the usual k-points, are rough. "]}, "run_times": ["r²SCAN+rVV10 relaxation in VASP, 7 runs (3 to 6 atoms): 65 to 593 s each on 8 vCPUs (AMD EPYC, Intel Xeon).", "r²SCAN+rVV10 relaxation in VASP, 4 runs (6 atoms): 375 to 1,200 s each on 16 vCPUs (AMD EPYC, Intel Xeon).", "r²SCAN+rVV10 single point and bands in VASP (6 atoms): 118 s on 16 vCPUs (Intel Xeon).", "r²SCAN+rVV10 single points in VASP (6 atoms): 433 s on 8 vCPUs (AMD EPYC).", "rev-vdW-DF2 relaxation in VASP, 9 runs (3 to 6 atoms): 23 to 727 s each on 8 vCPUs (AMD EPYC, Intel Xeon).", "rev-vdW-DF2 single point and bands in VASP (6 atoms): 68 s on 8 vCPUs (AMD EPYC).", "rev-vdW-DF2 single point and bands with spin–orbit coupling in VASP (6 atoms): 240 s on 16 vCPUs (Intel Xeon).", "rev-vdW-DF2 single points in VASP (6 atoms): 163 s on 8 vCPUs (AMD EPYC).", "optB86b-vdW relaxation in VASP, 9 runs (3 to 6 atoms): 31 to 673 s each on 8 vCPUs (AMD EPYC, Intel Xeon).", "optB86b-vdW single point and bands in VASP (6 atoms): 64 s on 8 vCPUs (AMD EPYC).", "optB86b-vdW single points in VASP (6 atoms): 269 s on 8 vCPUs (AMD EPYC).", "LDA relaxation in VASP, 9 runs (3 to 6 atoms): 14 to 428 s each on 8 vCPUs (AMD EPYC, Intel Xeon).", "LDA single point and bands in VASP (6 atoms): 79 s on 8 vCPUs (AMD EPYC).", "LDA single points in VASP (6 atoms): 219 s on 8 vCPUs (AMD EPYC).", "HSE06-D3(BJ) single point in VASP, 3 runs (6 atoms): 701 to 1,801 s each on 32 vCPUs (AMD EPYC, Intel Xeon).", "r²SCAN+rVV10 single points with spin in VASP (6 atoms): 511 s on 8 vCPUs (Intel Xeon).", "r²SCAN+rVV10 single points of the layers, together and alone, in VASP (6 atoms): 204 s on 8 vCPUs (AMD EPYC)."]}